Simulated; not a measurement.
{"material": "A free film of tetragonal (P4₂/nmc) Hf0.5Zr0.5O2 with (110) faces, 6 layers of cations thick, at its crystal's own lattice, with 1 × (O replaced by 2 Cl) on each face of the cell", "series": ["A free film of tetragonal (P4₂/nmc) Hf0.5Zr0.5O2 with (110) faces, 6 layers of cations thick, at its crystal's own lattice, with both faces ended alike. What changes is the ending.", "A free film of a compound in the phase tetragonal (P4₂/nmc) with (110) faces, 6 layers of cations thick, at its crystal's own lattice, with 1 × (O replaced by 2 Cl) on each face of the cell. What changes is the compound.", "A free film of Hf0.5Zr0.5O2 with faces that come from the fluorite cube's {100}, 6 layers of cations thick, at its crystal's own lattice, with 1 × (O replaced by 2 Cl) on each face of the cell. What changes is the phase and its face."], "method": "Plane-wave PAW DFT in VASP 6.6.1, with static nuclei and a 600 eV cutoff, on a neutral periodic film of Hf6Zr6O22Cl4 with 14 Å of vacuum and a dipole correction. It was cut from the crystal's r²SCAN+rVV10 structure (indexed on a cell of 3.580, 3.580 and 5.181 Å at 90.0°, 90.0° and 90.0°), with a face of 5.062 × 5.181 Å at 90.0°. Hf and Zr fill alternate planes, which cross the film. Energies are on a 2×2 k-mesh that is shifted off Γ. Levels are on a 2×2 one with Γ, which can miss a band's edge, and so are HSE06's energies, as differences from r²SCAN+rVV10's. One-shot HSE06 is HSE06's energy and levels on r²SCAN+rVV10's orbitals, without self-consistency. There is no vibrational energy, substrate or electrode. The learned potential PET-MAD, with an electrostatic term of ours, relaxed 429 arrangements of a face on 1 cut of the crystal, with the inside held, and then 79 whole films. It also relaxed 6 starts made from the forms that like films take at another thickness or strain, in a smaller cell or in a like compound, or from its own with Hf and Zr exchanged. This film comes from such a start. With steps from PET-MAD, r²SCAN+rVV10 relaxed 9 structures, and this is the lowest. The others ended +0.28, +0.29, +0.30, +0.30, +0.30, +0.41, +0.91 and +1.03 eV from it. One that only DFT keeps may have little or no barrier against leaving its phase. No larger cell was searched, and no other phase unless this film or a like one fell into it. Every atom was free, with no symmetry. The other functionals' values are single points on that structure and on its crystal's. By our own marks, a film keeps its phase if at most a twentieth of its middle layers' bonds break, as few are new, and as vectors they lie within 0.3 Å of the crystal's on average, and keep 40% of the differences between their lengths. A bond that moves by over 1.2 Å counts as broken.", "known_errors": ["We have no measured energy for this sort of ending.", "The crystals' ionisation energies in HSE06, one-shot or self-consistent, against 9 from photoemission on oxides and GaN: 7% off on average (our mark is 10%), and 3 are too large in size; the changes between them are 71% off (mark 50%), and 24 of 27 go the right way. This missed our marks.", "A search with twice the effort, from another seed, found a lower form, by over 0.02 J/m², in 3 of 34 films with an ending or moved ions that keep their phase. The largest gain was 0.09 J/m², or 8% of their mean surface energy.", "The records give the forms so found, but a film with no such start may have missed as much.", "In PBEsol, Quantum ESPRESSO's energies for each area differ from VASP's by 1.1% on average, in 82 of our bare films.", "On average over the 306 of our bare Hf0.5Zr0.5O2 films that had both, one-shot HSE06 differs from self-consistent HSE06 by 0.2% in the energy for each area, +0.05 eV (+0.6%) in the ionisation energy and +0.13 eV (+2.4%) in the gap."], "doubts": ["Some of these results are doubtful; see the notes after them."], "thickness_at_the_crystal's_density_nm": 1.52, "r²SCAN+rVV10_phase": "Of the 48 bonds that its middle has as cut, it has broken 6, and it has made 0 new. As vectors they lie 0.78 Å from the crystal's, and have -42% of the differences between their lengths. The coordination there is 6.6. So it has left its phase, as it was cut. Of the compound's crystals that we calculated, each turned and strained to fit, the nearest to its middle is monoclinic (P2₁/c), with the atoms a root-mean-square 0.14 Å off, and the next is non-polar orthorhombic (Pbcn), at 0.34 Å.", "energies": {"about": "The film's energy over that of its crystal and the gases, for the area of its two faces, so it's their mean. The cell takes up 4 HCl and gives off 2 H2O, as free molecules at 0 K.", "excess_energy_J_per_m2": {"spread_as_percent_of_the_main_value": 34}, "the_compound's_usual_phase": "monoclinic (P2₁/c)", "the_film's_energy_over_that_phase's_crystal_and_the_gases_meV_per_cation": {"r²SCAN+rVV10": 349.6, "r²SCAN": 321.9, "PBEsol": 288.3, "LDA": 297.6, "one-shot HSE06": 294.6, "HSE06": 293.1}, "its_own_crystal's_part_of_that_meV_per_cation": {"r²SCAN+rVV10": 94.9, "r²SCAN": 114.1, "PBEsol": 106.6, "LDA": 84.7, "one-shot HSE06": 125.9, "HSE06": 124.8}, "coverage": "3.81 × (O replaced by 2 Cl) per nm²", "energy_of_the_change_from_the_bare_film_eV": {"for": "each (O replaced by 2 Cl)", "r²SCAN+rVV10": -2.06, "r²SCAN": -1.896, "PBEsol": -1.959, "LDA": -2.305, "one-shot HSE06": -1.955, "HSE06": -1.954, "methods_agree_on_the_sign": "yes"}}, "r²SCAN+rVV10_stress": {"about": "The film's stress beyond its crystal's, as the mean of its two faces. It's positive where a face would shrink, and x is along the cell's first axis.", "excess_stress_N_per_m": {"xx": -5.32, "yy": -3.11, "xy": 0.98}}, "levels_eV": {"the_top's_vacuum_over_the_bottom's": {"r²SCAN+rVV10": -0.11, "r²SCAN": -0.11, "PBEsol": -0.1, "LDA": -0.1, "HSE06": -0.11}, "about_the_edges": "Against the vacuum beside each face. The film's own edges are its last filled and first empty levels, wherever in the film they lie.", "the_film's_own_edges": {"r²SCAN+rVV10": {"top": {"ionisation_energy": 8.24, "electron_affinity": 4.92}, "bottom": {"ionisation_energy": 8.35, "electron_affinity": 5.02}, "gap": 3.33}, "one-shot HSE06": {"top": {"ionisation_energy": 8.88, "electron_affinity": 4.45}, "bottom": {"ionisation_energy": 8.99, "electron_affinity": 4.56}, "gap": 4.43}, "HSE06": {"top": {"ionisation_energy": 8.85, "electron_affinity": 4.6}, "bottom": {"ionisation_energy": 8.96, "electron_affinity": 4.71}, "gap": 4.25}}}, "r²SCAN+rVV10_structure": {"about": "Coordinations are Hoppe's effective ones, with their weighted bond lengths. An anion's charge is Bader's, with its hydrogens'. A face's anions are those down to 1.2 Å under its outer layer of cations.", "space_group_within_0.05_A": "P1", "its_cut_leaves_two_like_faces": true, "the_crystal": {"coordination": 6.7, "bond_A": 2.15, "bader_charge_e": 2.68, "anions": ["8 O on 4 cations at 2.22 Å, -1.34 e"]}, "layers_of_cations_from_the_top": {"coordination": [5.4, 6.5, 6.6, 6.6, 6.6, 5.3], "bond_A": [2.165, 2.122, 2.127, 2.127, 2.125, 2.162], "bader_charge_e": [2.55, 2.66, 2.66, 2.66, 2.66, 2.54]}, "spacings_between_them_A": [2.671, 2.647, 2.645, 2.648, 2.683], "their_changes_from_the_crystal's_percent": [5.5, 4.6, 4.5, 4.6, 6.0], "each_face's_anions_and_any_foreign_ones_inside": {"top": ["1 Cl on 1 cation at 2.39 Å, -0.59 e", "1 Cl on 2 cations at 2.55 Å, -0.67 e", "1 O on 2 cations at 1.93 Å, -1.16 e", "1 O on 3 cations at 2.08 Å, -1.30 e", "1 O on 4 cations at 2.24 Å, -1.37 e"], "bottom": ["1 Cl on 1 cation at 2.39 Å, -0.58 e", "1 Cl on 3 cations at 2.69 Å, -0.67 e", "1 O on 2 cations at 1.93 Å, -1.16 e", "1 O on 3 cations at 2.10 Å, -1.31 e", "1 O on 4 cations at 2.24 Å, -1.38 e"]}, "cell_A": [[5.062, 0.0, 0.0], [0.0, 5.181, 0.0], [0.0, 0.0, 32.4]], "fractional_positions": {"Cl": "0.6296 0.7873 0.7845; 0.6080 0.3025 0.7385; 0.3813 0.2067 0.2643; 0.3859 0.7224 0.2155", "O": "0.1468 0.9590 0.7375; 0.1936 0.5153 0.6886; 0.7421 0.8711 0.6719; 0.2534 0.9722 0.6584; 0.8079 0.3474 0.6426; 0.3052 0.4218 0.6056; 0.7540 0.7932 0.5881; 0.2458 0.8795 0.5788; 0.6879 0.2573 0.5607; 0.1915 0.3338 0.5236; 0.7458 0.7043 0.5063; 0.2536 0.7921 0.4975; 0.8105 0.1684 0.4791; 0.3063 0.2451 0.4421; 0.7500 0.6162 0.4249; 0.2414 0.7031 0.4159; 0.6894 0.0802 0.3972; 0.1956 0.1521 0.3606; 0.7470 0.5212 0.3454; 0.2602 0.6227 0.3325; 0.8093 0.9859 0.3137; 0.8598 0.5397 0.2658", "Hf": "0.4472 0.7688 0.7167; 0.0384 0.6655 0.6311; 0.4571 0.5775 0.5493; 0.0390 0.4894 0.4676; 0.4552 0.4011 0.3862; 0.0113 0.3202 0.3085", "Zr": "0.9914 0.1804 0.6967; 0.5430 0.1032 0.6174; 0.9597 0.0138 0.5359; 0.5402 0.9259 0.4542; 0.9591 0.8356 0.3722; 0.5569 0.7267 0.2843"}}, "notes_on_the_results": {"doubts": ["This film has left the phase that it was cut from, so its values are those of the lowest form that was found, and its energy for each area isn't that phase's surface energy. ", "The bare film that its change counts from is only metastable, 0.64 J/m² over one that has left the phase, in r²SCAN+rVV10."]}, "run_times": ["a crystal's r²SCAN+rVV10 relaxation in VASP, with steps from PET-MAD, 5 runs (12 to 24 atoms): 246 to 776 s each on 16 vCPUs (AMD EPYC, Intel Xeon).", "a search of the faces with the learned potential PET-MAD, 5 runs (36 to 38 atoms): 218 to 521 s each on 16 vCPUs (AMD EPYC, Intel Xeon).", "a film's r²SCAN+rVV10 relaxation in VASP, with steps from PET-MAD, 15 runs (36 to 38 atoms): 490 to 2,270 s each on 16 vCPUs (AMD EPYC, Intel Xeon).", "relaxations with the learned potential PET-MAD, 6 runs (36 to 38 atoms): 38 to 110 s each on 8 vCPUs (AMD EPYC, Intel Xeon).", "a film's single points in VASP, in r²SCAN+rVV10, r²SCAN, PBEsol and the LDA, with Bader's charges by critic2, 2 runs (36 to 38 atoms): 572 to 643 s each on 16 vCPUs (AMD EPYC).", "a film's one-shot HSE06 single point in VASP, after one in r²SCAN+rVV10, 2 runs (36 to 38 atoms): 319 to 404 s each on 16 vCPUs (AMD EPYC, Intel Xeon).", "a film's HSE06 single point in VASP, after one in r²SCAN+rVV10, 2 runs (36 to 38 atoms): 2,297 to 3,234 s each on 32 vCPUs (AMD EPYC).", "a crystal's single points in VASP, in r²SCAN+rVV10, r²SCAN, PBEsol and the LDA, with Bader's charges by critic2 (12 atoms): 136 s on 8 vCPUs (Intel Xeon).", "a crystal's one-shot HSE06 single point in VASP, after one in r²SCAN+rVV10, 3 runs (12 atoms): 97 to 210 s each on 8 vCPUs (AMD EPYC).", "a crystal's HSE06 single point in VASP, after one in r²SCAN+rVV10 (12 atoms): 750 s on 16 vCPUs (AMD EPYC).", "a crystal's single points in VASP, in r²SCAN+rVV10, r²SCAN, PBEsol and the LDA, with Bader's charges by critic2, 2 runs (12 atoms): 192 to 322 s each on 16 vCPUs (AMD EPYC).", "a crystal's HSE06 single point in VASP, after one in r²SCAN+rVV10, 2 runs (12 atoms): 929 to 1,123 s each on 32 vCPUs (AMD EPYC).", "a molecule's r²SCAN+rVV10 relaxation in VASP, and its single points in the other functionals, 2 runs (2 to 3 atoms): 239 to 457 s each on 16 vCPUs (AMD EPYC)."]}